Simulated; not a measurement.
{"formula": "Sc4SnSbN", "space_group": "Cmcm", "property": "Mössbauer parameters", "of": {"nucleus": "119Sn"}, "method": {"name": "r²SCAN", "program": "dft", "known_error": "In our tests its isomer shifts missed 27 measured ones by 0.12 mm/s on average, and its splittings were typically a quarter off, and too large for tin(II)."}, "notes": ["The parameters are for atoms at rest. Velocities are for the γ ray of 23.87 keV. The splitting has the sign of eQVzz, for the excited level's tabulated quadrupole moment Q of −132 mb (Stone, IAEA, INDC(NDS)-0833, 2021).", "The hyperfine field rests on the calculated magnetic order, leaves out its orbital and dipolar parts, and isn't given as a value. At Sb in Pd₂MnSb it was 15% too large (Phys. Rev. C 13, OSTI 7362589).", "The isomer shift is against CaSnO₃ or SnO₂, from the density at the nucleus by a straight line that is fitted to the measured shifts of 27 sites. How well it ranks similar crystals hasn't been tested.", "Spin–orbit coupling is left out, which can move the gradients at and beside Sn and Sb. In our tests it moved some heavy elements' by next to nothing, and Bi's in Bi₂Se₃ by over half.", "The gradients are those of the magnetic state, whose order, uneven filling of the orbitals or slight distortion can give a site a gradient or an asymmetry that the structure's symmetry forbids."], "caution": "The crystal's structure or ground state is in some doubt; see the notes after the results.", "values": {"sites": {"Sn": {"isomer_shift_mm_per_s": 1.74, "quadrupole_splitting_mm_per_s": 0.23, "Vzz_1e21_V_per_m2": -2.79, "asymmetry": 0.04, "Vzz_axis": "along b (towards a neighbouring Sc)", "contact_hyperfine_field_T": null}}}, "structure": {"cell": {"a": 6.152, "b": 15, "c": 6.153}, "sites": [["Sc", "4c", 0, 0.0939, 0.25], ["Sc", "4c", 0, 0.4065, 0.25], ["Sc", "8d", 0.25, 0.25, 0], ["Sn", "4c", 0, 0.6048, 0.25], ["Sb", "4c", 0, 0.8946, 0.25], ["N", "4c", 0, 0.2498, 0.25]], "relaxed_in": "r²SCAN", "starting_structure": "a calculated one from the Alexandria database"}, "ground_state": {"method": "r²SCAN", "program": "dft", "energy_above_hull_meV_per_atom": 33, "magnetic_order": "ferromagnetic"}, "notes_on_the_results": {"notes": ["At Sn the calculation gives a contact hyperfine field of −15.1 T, counted as positive along the crystal's net spin moment.", "By Löwdin's projections, Sn's valence shell holds 1.44 s and 3.53 p electrons, of which the p orbital along the axis of Vzz holds 1.20 electrons, and the two across it 1.17 each on average. These counts move charge from anions to cations, so they compare only between sites with like neighbours, and to about 0.03 electron. In our tests an imbalance of under 0.2 electron followed the gradient poorly. In a few test crystals an s electron was worth about +3.6 mm/s of shift, and a p electron −0.4.", "The remaining notes are on the crystal's structure and ground state.", "DFT often gives a metal weak moments that the real one lacks, so this one's may not be real."]}, "run_times": {"this_property": ["r²SCAN single point with electric field gradients, 2 runs (14 atoms, spin-polarised): 48 s (320 k-points) and 86 s (756 k-points) on 16 vCPUs (AMD EPYC).", "r²SCAN single point (14 atoms, 320 k-points, spin-polarised): 44 s on 16 vCPUs (AMD EPYC).", "Together these used 47 vCPU-minutes."]}}